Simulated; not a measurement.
{"formula": "Cd5TeS4", "space_group": "I-4m2", "property": "point defect", "of": {"defect": "interstitial S"}, "method": {"name": "r²SCAN+rVV10 supercell at one k-point, searched from several starting structures in PBEsol, corrected for its size, and set against HSE06's band edges", "program": "VASP 6.6.1, with our DFT code for the band edges and the permittivity, and pydefect 0.10.1 for the correction"}, "notes": ["Charges from +2 to −2 were calculated, in a supercell of 50 atoms whose images lie 9.5 Å apart. There, at one mean-value k-point, away from Γ, VASP relaxed 30 defect structures with PBEsol, and then, with r²SCAN+rVV10, the best at each charge that the defect held. A relaxation stops, often at its first step in the second functional, once it is predicted to gain under 4 meV more in the first or 8 meV in the second, and that gain is counted. One that runs out of steps may have up to 50 meV left. The size correction (after Kumagai and Oba) uses a static permittivity of 9.4 to 9.6 by axis.", "The remaining notes are on the crystal's structure and ground state.", "Without spin–orbit coupling, a narrow gap in r²SCAN+rVV10 of a compound of Sb, Te, Hg or Tl can be too wide as well as too narrow.", "With spin–orbit coupling a gap in r²SCAN+rVV10 is usually too narrow, so it needn't be nearer the real one than the gap without."], "caution": "Some of these results are doubtful; see the notes after them.", "structure": {"cell": {"a": 4.256, "c": 29.538}, "sites": [["Cd", "2a", 0, 0, 0], ["Cd", "4e", 0, 0, 0.1896], ["Cd", "4e", 0, 0, 0.4056], ["Te", "2c", 0, 0.5, 0.25], ["S", "4f", 0, 0.5, 0.0472], ["S", "4f", 0, 0.5, 0.6418]], "relaxed_in": "r²SCAN+rVV10", "starting_structure": "a calculated one from the Materials Project"}, "values": {"host_band_gap_eV": 1.38, "stable_charges": [2, 0], "further_charges_may_be_stable": true, "transition_levels": [{"charges": "+2/0", "above_valence_band_eV": 0.23, "below_conduction_band_eV": 1.15}], "formation_energy_with_fermi_level_at_valence_band_top_eV": {"+2": 1.17, "+1": 1.41, "0": 1.63, "-1": 3.99, "-2": 5.31}, "formation_energy_with_fermi_level_in_mid_gap_eV": 1.63, "growth_for_these_energies": {"favours_the_defect": "most", "chemical_potentials_from_elements_at_0_K_eV": {"S": -0.54}, "in_equilibrium_with": ["the phases into which the crystal would decompose, in its place", "elemental Te", "solid CdS from the Materials Project", "solid CdTe from the Materials Project"]}, "opposite_growth": {"chemical_potentials_from_elements_at_0_K_eV": {"S": -1.57}, "in_equilibrium_with": ["the phases into which the crystal would decompose, in its place", "elemental Cd", "solid CdS from the Materials Project"], "adds_to_formation_energy_eV": 1.03}}, "ground_state": {"method": "r²SCAN+rVV10", "program": "our DFT code", "energy_above_hull_meV_per_atom": 23, "magnetic_order": "none"}, "notes_on_the_results": {"notes": ["Aligned by the mean electrostatic potential, HSE06's valence-band top lies 0.24 eV below r²SCAN+rVV10's, and its conduction-band bottom 0.24 eV above r²SCAN+rVV10's, whose gap is 0.89 eV with the supercell's settings. These values leave out spin–orbit coupling, which narrows the ground state's gap by 0.15 eV. Unless it is said below, a deep level stays put while those edges move, so its depth changes by that edge's shift.", "The level (+2/0) takes more than one electron at once, but there the charge +1 lies 0.01 eV higher, so near that a negative U isn't shown. No negative state was found to be stable in the gap (though the crossing (0/−2) lies only 0.46 eV inside the conduction band).", "At a charge of 0, it has 1 Te at 2.38 Å and 2 Cd at 2.48 to 2.53 Å, and one Te atom has moved 1.2 Å away from it. At a charge of +2, it has 1 Te at 2.44 Å and 3 Cd at 2.60 to 2.71 Å, and one Te atom has moved 2.1 Å away from it.", "These energies put the crystal 23 meV per atom above its competing phases of other formulas, which is within the functional's error, so it is taken as level with them, which narrows the chemical potentials' range or fixes them. From its element at 0 K, whatever else that would form, it costs 0.54 eV less.", "At a charge of +2 the defect can capture an electron from the conduction-band bottom, which frees 1.14 eV. Its luminescence isn't settled, since the runs of the two charges have the added atom or a neighbour in quite different places, which may be other forms, or only other sites of the same kind, so these numbers are only for information. The atoms then move, and give 0.76 eV to phonons, so the emission peaks at 0.38 eV. Of that relaxation, 0.11 eV is the correction for the cell's size, mostly for the ions' polarisation beyond it. The motion and its forces are only those within the cell. By the forces that set off that motion, the phonons' mean energy is 18 meV, and so the Huang–Rhys factor is 42. That makes the band 0.28 eV wide at half its height in the cold, and 0.48 eV at 300 K. The two states' parabolas cross 0.05 eV up, which is the classical barrier to capture without light. Any error in HSE06's gap passes into these energies. This capture is at the level (+2/+1), 0.24 eV above the valence-band top and 1.14 eV below the conduction-band bottom. That isn't among the levels above, since the state at a charge of +1 misses being stable by 0.01 eV where it comes nearest. In that state, with one unpaired electron and 64% of the atoms' spin on two Te, it has 1 Te at 2.35 Å and 2 Cd at 2.51 to 2.58 Å, and one Te atom has moved 1.1 Å away from it. The atoms' path between the two charges isn't known, so the phonons' energy, the Huang–Rhys factor and the barrier can't be trusted. By these energies so much of what the capture frees goes to phonons that it would hardly give light, so its peak and width are only for information. In our tests in GaN, this method's emission peaks were 0.15 to 0.9 eV too low.", "That near the valence-band top, and at so high a charge, (+2/0) may not lie in the gap at all, given the error of the correction for the cell's size. At charges of +2, 0 and −2, twelve of the structures began with this S exchanged with a nearby Te, or sharing its site. Low-lying results were relaxed at neighbouring charges too. The promising ones were relaxed with r²SCAN+rVV10 too, and were to count only where they lay over 0.05 eV below the best other structure. In VASP's runs with r²SCAN+rVV10, those led to a lower structure than the rest of the search did, by 0.06 eV at +2. At +2 this S has taken the place of one Te, and lies 0.48 Å from that site. So the defect is there really S on Te's site, with an interstitial Te 2.44 Å away. At +2 that Te has 1 S at 2.44 Å, 1 Cd at 2.82 Å and 1 Te at 2.82 Å. No barrier between the forms was calculated, so a higher one may persist, with other levels. Not every stable charge has that form, and a level between two forms holds only in equilibrium, since the atoms have to change places. At +2 a structure with this S on Te's site and one with it as an ordinary interstitial are about equally low, so which of them the defect takes is uncertain. At +1 a structure with this S on Te's site and one with it sharing Te's site are about equally low, so which of them the defect takes is uncertain. Once this S has the site of one Te, and that atom lies about 4.3 Å away or more, the two are taken as separate defects, and aren't counted here. Those may together cost less.", "The level (+2/0) lies inside r²SCAN's own valence band, and would leave the gap if it moved with that edge to HSE06's. Each charge's spin was chosen at a k-point that splits degenerate levels, and in PBEsol unless another came close there, so a higher one may be the true one. Only its likeliest places were calculated, so a lower one may have been missed. Only the nearest neighbours are listed, so longer bonds may be left out.", "The remaining notes are on the crystal's structure and ground state.", "Learned potentials relaxed some other structures of this formula and put them higher, and DFT didn't calculate them, so one may still be lower."], "on_the_method": {"known_error": "This sort of defect wasn't checked systematically, but donors' levels deeper than 0.1 eV were 0.4 eV from measured ones on average, and anion vacancies' 0.6 eV; formation energies were 0.5 eV off for Schottky and Frenkel pairs, nearly all in halides, and a like calculation of neutral oxygen vacancies was 0.8 eV off."}}, "run_times": {"this_property": ["Our DFT code, r²SCAN single point, 2 runs (10 atoms): 16 s (49 k-points) and 19 s (144 k-points) on 4 vCPUs.", "Our DFT code, r²SCAN single point with band energies, 2 runs (10 atoms, 100 k-points): 25 s (bands at 16 k-points) and 37 s (bands at 75 k-points) on 4 vCPUs (AMD EPYC).", "Our DFT code, HSE06 single point with band energies (10 atoms, 81 k-points, bands at 1 k-point): 1.8 min on 16 vCPUs (Intel Xeon).", "Our DFT code, r²SCAN single point with band energies (10 atoms, 81 k-points, bands at 4 k-points): 7 s on 4 vCPUs (AMD EPYC 9R45).", "Our DFT code, r²SCAN DFPT Γ-point phonons, permittivity and Born charges with their ground state (10 atoms, 100 k-points, 675-point k-mesh for the density and further k-points of its own for the field's response): 9 s on one H100 GPU.", "pydefect, finite-size charge corrections, 28 runs: 2 to 4 s each on 4 vCPUs, summing to 68 s.", "Its runs, timed or not, include those on the perfect crystal, and any on an element, but not those behind its hull of competing phases."]}}